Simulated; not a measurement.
{"formula": "AgAuF4", "space_group": "I4/mcm", "property": "orbital make-up of the electronic states", "method": {"name": "r²SCAN, with Löwdin's projections of the states", "program": "our DFT code", "known_error": "In our tests on 61 crystals, our DFT code and VASP agreed within 0.05 eV on a centre and 1 point on a share nine times in ten, but another choice of orbitals often changes a share by 10 to 60% of itself, and typically moves a centre by 0.1 eV, or by 0.3 for an early metal's d and 0.7 for a metal's p."}, "notes": ["Our DFT code projects the states on free atoms' orbitals, made orthogonal by Löwdin's method, and our own script averages over energy, so counts and shares are approximate.", "A shell's centre is the mean energy of the middle 80% of its filled states, over all its element's atoms, and its marks are the means around their 10% and 90% points. Its count includes its share of the bonds, so a formally empty shell has one too.", "What a shell has below the lowest energy that is counted, as in the 2s bands of N, O and F, is left out, so its count can be short.", "Energies are from the valence-band top, and states are counted down to −12 eV. A shell may have gaps between its marks, so its centre is a mean and needn't be a level. Weight in a distant band can pull a mark far out, and the centre too.", "The shares of the highest filled and the lowest empty state are means over any states that are degenerate with them. Those within 0.3 eV can differ, since a flatter band nearby can outweigh that state.", "The rest of the states lies in shells that aren't named, such as most elements' outer s, or in no orbital, as between the atoms. Most metals' empty p shells aren't projected on, so their neighbours' counts and shares take in part of that weight.", "These states are calculated without spin–orbit coupling, which would split Au 5d.", "The remaining notes are on the crystal's structure and ground state.", "r²SCAN puts Cu's and Ag's filled d levels too high, so such a compound's gap is typically 1 to 2 eV too narrow, and can close."], "values": {"filled_shells": {"Ag 4d": {"electrons_per_atom": 9.9, "centre_eV": -0.68, "lower_mark_eV": -2.2, "upper_mark_eV": -0.2}, "Au 5d": {"electrons_per_atom": 8.7, "centre_eV": -3.84, "lower_mark_eV": -7.0, "upper_mark_eV": -1.7}, "F 2p": {"electrons_per_atom": 5.6, "centre_eV": -4.3, "lower_mark_eV": -6.7, "upper_mark_eV": -1.9}}, "shares_within_0.3_eV_of_the_valence_band_top_percent": {"Ag 4d": 77, "F 2p": 19, "Au 5d": 3, "the rest": 1}, "shares_within_0.3_eV_of_the_conduction_band_bottom_percent": {"Au 5d": 48, "F 2p": 43, "Ag 4d": 4, "the rest": 5}, "shares_of_the_highest_filled_state_percent": {"Ag 4d": 72, "F 2p": 23, "Au 5d": 5}, "shares_of_the_lowest_empty_state_percent": {"Au 5d": 53, "F 2p": 43, "the rest": 4}}, "structure": {"cell": {"a": 5.731, "c": 10.746}, "sites": [["Ag", "4a", 0, 0, 0.25], ["Au", "4d", 0, 0.5, 0], ["F", "16l", 0.1709, 0.6709, 0.1277]], "relaxed_in": "r²SCAN", "starting_structure": "a measured one from the Crystallography Open Database"}, "ground_state": {"method": "r²SCAN", "program": "our DFT code", "energy_above_hull_meV_per_atom": 0, "magnetic_order": "none"}, "run_times": {"this_property": ["Our DFT code, r²SCAN single point with density of states (12 atoms, 5×5×5 k-mesh, 11×11×11 k-mesh for the density of states): 7 s on 16 vCPUs (AMD EPYC)."]}}